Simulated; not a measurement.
{"series": "Al(C2H5)2* + NiCl2* → Al(C2H5)2Cl* + NiCl*, on the clean faces of conductors", "what_changes": "the face", "about": "These values are gathered from the members' own records, and the series may have further members that aren't given here. A pair of members is compared in the methods that have both. The methods disagree on it if two put it in opposite orders, each by more than any stated margin, and it's otherwise too close to tell if one is within that margin. Signs are counted likewise. A percentage is null where the mean size is within the margin. Agreement between methods doesn't show that they're right.", "quantities": [{"quantity": "the reaction's energy, in eV", "methods_and_checks": ["Plane-wave PAW DFT. rev-vdW-DF2 made the structures and vibrations, from starts that learned potentials proposed, and r²SCAN+rVV10, optB88-vdW and RPBE are single points on those structures. optB88-vdW is close kin to rev-vdW-DF2, so their agreement shows little, and RPBE has no dispersion, so it binds large fragments too weakly. A star marks what is adsorbed. Each fragment is alone in its cell on a clean face, where a film that grows is crowded and rough. Energies are electronic, with no zero-point energy unless they say so. Against 9 binding energies of H, O and small molecules on Ru, Rh and Ir, derived from measurements, the mean absolute error was 0.33 eV (29% of the mean size) in rev-vdW-DF2, 0.49 (43%) in r²SCAN+rVV10, 0.33 (29%) in optB88-vdW and 0.29 (25%) in RPBE. In rev-vdW-DF2, all of them were too strong. RPBE's error is mostly that of NH₃ and two alkanes, which it binds too weakly or not at all. In rev-vdW-DF2, 7 differences between them of over 0.2 eV (0.61 on average) were 25% off, and 100% had the right sign. So rev-vdW-DF2 missed our pass mark (0.2 eV and 25%, with differences under 50% off and 85% right in sign). Trends between faces are barely tested. No measured case had a halogen, a precursor or a large ligand, or was on Mo or a compound. In all 26 whole reactions that were checked against tabulated enthalpies (of metal halides, carbonyls and RuO₄), all four methods put the way from the gaseous precursor to the film too far uphill, by a mean 1.6 to 1.9 eV a molecule (47% to 57% of the mean size). Their spread doesn't show this error, and how it's shared among the steps is unknown."], "members": [{"member": "NiAl(100)", "rev-vdW-DF2": 0.1, "r²SCAN+rVV10": 0.21, "optB88-vdW": 0.04, "RPBE": 0.13}, {"member": "NiAl(110)", "rev-vdW-DF2": -0.03, "r²SCAN+rVV10": 0.06, "optB88-vdW": -0.11, "RPBE": 0.01}, {"member": "Ni₂Al₃(10-11)", "rev-vdW-DF2": -0.09, "r²SCAN+rVV10": 0.15, "optB88-vdW": -0.2, "RPBE": -0.13}], "agreement": {"margin": 0.05, "all methods but RPBE": {"on_each_member's_sign": {"agree": 0, "disagree": 2, "too_close_to_tell": 1}, "on_each_pair's_order": {"agree": 2, "disagree": 1}}, "all methods": {"on_each_member's_sign": {"agree": 0, "disagree": 2, "too_close_to_tell": 1}, "on_each_pair's_order": {"agree": 2, "disagree": 1}}, "r²SCAN+rVV10 against rev-vdW-DF2": {"on_each_member's_sign": {"agree": 1, "disagree": 1, "too_close_to_tell": 1}, "on_each_pair's_order": {"agree": 2, "disagree": 1}, "mean_difference": 0.147, "mean_absolute_difference_as_percent_of_the_mean_size": 200.0, "mean_absolute_difference_in_changes_between_members_as_percent_of_their_mean_size": 78.9}, "optB88-vdW against rev-vdW-DF2": {"on_each_member's_sign": {"agree": 1, "disagree": 0, "too_close_to_tell": 2}, "on_each_pair's_order": {"agree": 3, "disagree": 0}, "mean_difference": -0.0833, "mean_absolute_difference_as_percent_of_the_mean_size": 113.6, "mean_absolute_difference_in_changes_between_members_as_percent_of_their_mean_size": 26.3}, "RPBE against rev-vdW-DF2": {"on_each_member's_sign": {"agree": 2, "disagree": 0, "too_close_to_tell": 1}, "on_each_pair's_order": {"agree": 3, "disagree": 0}, "mean_difference": 0.01, "mean_absolute_difference_as_percent_of_the_mean_size": 50.0, "mean_absolute_difference_in_changes_between_members_as_percent_of_their_mean_size": 42.1}}}, {"quantity": "the barrier, as the rise from the reactants to the highest of them, the top and the products, in eV", "methods_and_checks": ["Plane-wave PAW DFT. rev-vdW-DF2 made the structures and vibrations, from starts that learned potentials proposed, and r²SCAN+rVV10, optB88-vdW and RPBE are single points on those structures. optB88-vdW is close kin to rev-vdW-DF2, so their agreement shows little, and RPBE has no dispersion, so it binds large fragments too weakly. A star marks what is adsorbed. Each fragment is alone in its cell on a clean face, where a film that grows is crowded and rough. Energies are electronic, with no zero-point energy unless they say so. Against 15 barriers of small molecules on Ru, Rh, Ir and NiAl, derived from measurements (three are those of functionals that match molecular beams, one of them RPBE), the mean absolute error was 0.41 eV (46% of the mean size) in rev-vdW-DF2, 0.50 (55%) in r²SCAN+rVV10, 0.35 (39%) in optB88-vdW and 0.16 (18%) in RPBE. On average rev-vdW-DF2 put the 7 from the gas 0.56 eV (77%) too low, the 5 splittings on the surface 0.29 eV (31%) too low and the 3 recombinations 0.28 eV (22%) too high. In rev-vdW-DF2, 29 differences between them of over 0.2 eV (0.87 on average) were 58% off, and 86% had the right sign. So rev-vdW-DF2 missed our pass mark (0.2 eV and 25%, with differences under 50% off and 85% right in sign). RPBE met it. Trends between faces are barely tested. No measured case had a halogen, a precursor or a large ligand, or was on Mo or a silicide. In all 26 whole reactions that were checked against tabulated enthalpies (of metal halides, carbonyls and RuO₄), all four methods put the way from the gaseous precursor to the film too far uphill, by a mean 1.6 to 1.9 eV a molecule (47% to 57% of the mean size). Their spread doesn't show this error, and how it's shared among the steps is unknown."], "members": [{"member": "NiAl(100)", "r²SCAN+rVV10": 0.7, "optB88-vdW": 0.53, "RPBE": 0.73}, {"member": "NiAl(110)", "r²SCAN+rVV10": 0.41, "optB88-vdW": 0.16, "RPBE": 0.53}, {"member": "Ni₂Al₃(10-11)", "r²SCAN+rVV10": 0.79, "optB88-vdW": 0.45, "RPBE": 0.46}]}]}